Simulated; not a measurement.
{"formula": "LiTiS2", "space_group": "P-3m1", "property": "optical response and colour of a metal", "method": {"name": "r²SCAN", "program": "dft", "known_error": "In our tests on 21 metals, its reflectance near 633 nm missed the measured one by 4 percentage points in the median, but by 19 to 28 in copper, TiN and AuAl₂, and in an earlier test by 38 in VN."}, "notes": ["The spectrum is that of independent particles, without local fields or spin–orbit coupling. The free electrons' damping isn't calculated, but taken as 0.1 eV. The transitions between bands are smeared by 0.1 eV, and their lifetimes, which would smooth peaks and dips, are left out.", "A reflectance is a flat surface's at normal incidence, and the colour is that of its mirror reflection in daylight. They and ε are means over polarisations. The film is free-standing and has that mean ε, and the sunlight is AM1.5G. The sphere is far smaller than the wavelength, and a value for a range is a mean over photon energy.", "These are the figures of the magnetic order that is given, and can change much with that order. The plasma energy and colour can be far off if the moments are false.", "The lowest plasmon is taken as the first energy at which ε₁ rises through zero with an ε₂ under 2, or under 5 if that zero is sharp. The strongest peak of energy loss can lie far higher.", "The remaining notes are on the crystal's structure and ground state.", "Without a U, r²SCAN can turn an insulating sulfide or selenide with moments into a metal, as r²SCAN did GaV₄S₈ in our tests, though most such metals had no gap in HSE06 either.", "r²SCAN can give a metal moments that are too large, or that the real one lacks, and can choose the wrong order."], "caution": "The crystal's structure or ground state is in some doubt; see the notes after the results.", "structure": {"cell": {"a": 3.479, "c": 6.158}, "sites": [["Li", "1a", 0, 0, 0], ["Ti", "1b", 0, 0, 0.5], ["S", "2d", "1/3", "2/3", 0.2647]], "relaxed_in": "r²SCAN", "starting_structure": "a measured one from the Crystallography Open Database"}, "values": {"unscreened_plasma_energy_of_free_electrons_eV": 2.31, "least_unscreened_plasma_energy_over_polarisations_eV": 1.14, "polarisation_of_plasmon_and_onset": "across c", "lowest_plasmon_eV": 1.5, "interband_onset_eV": null, "width_of_clear_window_above_plasmon_eV": 0.64, "reflectance_percent": {"450 nm": 29, "550 nm": 25, "633 nm": 18, "650 nm": 17}, "permittivity_at_633_nm": {"ε1": 6.0, "ε2": 0.77}, "interband_ε2": {"0.5 eV": 27, "0.75 eV": 8.6, "1 eV": 3.3, "1.25 eV": 1.7, "1.5 eV": 0.73, "2 eV": 0.73, "3 eV": 6.1, "5 eV": 9.4}, "colour_CIELAB": {"L*": 56, "a*": -6, "b*": -8, "C*": 10}, "sunlight_absorbed_by_an_opaque_piece_percent": 68, "daylight_through_a_10_nm_film_percent": 72, "width_of_hyperbolic_range_eV": 0.7, "absorption_of_a_small_sphere_in_water_um2_per_um3": {"400 to 700 nm": 7.0, "700 to 1350 nm": 14}, "mean_interband_ε2_from_800_to_2500_nm": 6.3}, "ground_state": {"method": "r²SCAN", "program": "dft", "energy_above_hull_meV_per_atom": 0, "magnetic_order": "ferromagnetic", "kind_of_order_is_decided_in_this_method": false}, "notes_on_the_results": {"notes": ["The free electrons' plasma energy is 2.31 eV (2.7 across c and 1.1 along c). The plasmon is given for light polarised across c, where the crystal conducts best. With the transitions between bands, the lowest plasmon lies at 1.50 eV, where that polarisation's ε₁ rises through zero and ε₂, with the free electrons' part, is 1.1. By axis, the lowest plasmons are: 1.50 eV across c and none under 8 eV (a zero at 0.39 eV is too damped) along c.", "Up to 8 eV, the mean ε₂ of the transitions between bands has local peaks of 6.0 at 3.0 eV and 9.4 at 5.1 eV. For light polarised across c, the ε₂ of the transitions between bands is already over 1 at 0.3 eV, the lowest energy that is looked at, so no onset is given. But it falls under 1 higher up. Counting only energies below 5 eV, it stays there longest from 1.47 eV, and that stretch ends at 2.14 eV. It stays under 1 from the plasmon up to 2.14 eV, which is a clear window of 0.64 eV.", "At 633 nm, depending on the polarisation, it reflects 15% across c and 23% along c, a contrast of 9 points by the unrounded values.", "Between 0.5 and 5 eV, a small sphere of it in water absorbs with its most prominent peak at 1.30 eV, where its cross-section for each volume is 44 μm² per μm³ and ε is −3.2 + 2.1i for the polarisation that absorbs most. The sphere's plasmon needs ε₁ near −3.5 and a small ε₂.", "From 0.69 eV to 1.39 eV the crystal is hyperbolic: ε₁ is negative for one polarisation and positive for another, and in both larger in size than ε₂. The loss matters least at 0.88 eV, where ε is −16 + 7.0i across c and 4.7 + 1.9i along c. Its lower end is set by the positive ε₁, and just beyond it ε is 3.4 + 3.5i along c. Its upper end is set by the negative ε₁, and just beyond it ε is −1.4 + 1.5i across c.", "The remaining notes are on the crystal's structure and ground state.", "The magnetic order is undecided, since the lowest states are too close to rank with confidence."]}, "run_times": {"this_property": ["r²SCAN single point with independent-particle optics (4 atoms, 4,608 k-points, 26 empty bands, spin-polarised): 75 s on 16 vCPUs (AMD EPYC)."]}}